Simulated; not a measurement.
{"formula": "Ba3Nb2MoO9", "space_group": "P-3m1", "property": "shifts of the vibrations at Γ with pressure", "method": {"name": "harmonic modes at Γ, from force constants by displacements in r²SCAN+U, in cells with 2% less and more volume, with the shape and atoms relaxed, in the same magnetic order", "program": "The DFT code, with our own scripts for the modes and their slopes", "known_error": "In our only test on a metal, Sb, the slope was nearly twice the measured one, while in 14 insulators without moments, half of 62 measured slopes, all under 10 cm⁻¹ per GPa, were met within 0.4."}, "notes": ["A Grüneisen parameter is −d ln ν/d ln V, and a slope is that times the frequency over the bulk modulus, both at zero pressure and 0 K.", "In our tests, two codes' Grüneisen parameters differed by up to 0.15 for lines above 170 cm⁻¹, and mostly by up to 0.4 for those from 90 to 150, and none under 90 was compared. For a line near 90 cm⁻¹ that pressure softens fast, they were −5.9 and −4.4.", "In our tests on 20 non-magnetic metals in r²SCAN, 1.5 times the k-points along each axis changed the highest line's Grüneisen parameter by 3% or less in 18, and by 10 and 14% in the other two.", "The k-points can move a metal's low modes far: in our tests a denser mesh raised one by half in one metal, and made a large imaginary one real in another.", "The remaining notes are on the crystal's structure and ground state.", "r²SCAN+U can choose the wrong magnetic order, or give one to a crystal that really has none."], "caution": "Some of these results are doubtful; see the notes after them.", "values": {"highest_mode_slope_cm-1_per_GPa": 5.9, "highest_mode_gruneisen_parameter": 1.38, "least_gruneisen_parameter_of_modes_from_50_cm-1": 0.38, "modes": [{"frequency_cm-1": 101, "symmetry": "A1g", "allowed_in": "Raman", "gruneisen_parameter": 2.5, "slope_cm-1_per_GPa": 1.4, "kinetic_energy_and_motion": "Ba 95%"}, {"frequency_cm-1": 103, "symmetry": "A2u", "allowed_in": "infrared", "gruneisen_parameter": 2.4, "slope_cm-1_per_GPa": 1.4, "kinetic_energy_and_motion": "Ba 96%"}, {"frequency_cm-1": 103, "symmetry": "Eg", "allowed_in": "Raman", "gruneisen_parameter": 2.2, "slope_cm-1_per_GPa": 1.3, "kinetic_energy_and_motion": "Ba 96%"}, {"frequency_cm-1": 107, "symmetry": "Eu", "allowed_in": "infrared", "gruneisen_parameter": 2.1, "slope_cm-1_per_GPa": 1.3, "kinetic_energy_and_motion": "Ba 96%"}, {"frequency_cm-1": 132, "symmetry": "A2u", "allowed_in": "infrared", "gruneisen_parameter": 2.6, "slope_cm-1_per_GPa": 2.0, "kinetic_energy_and_motion": "Ba 51%, Nb 19%, O 18%"}, {"frequency_cm-1": 133, "symmetry": "Eu", "allowed_in": "infrared", "gruneisen_parameter": 2.6, "slope_cm-1_per_GPa": 2.0, "kinetic_energy_and_motion": "Ba 51%, O 18%, Nb 17%"}, {"frequency_cm-1": 179, "symmetry": "Eg", "allowed_in": "Raman", "gruneisen_parameter": 1.5, "slope_cm-1_per_GPa": 1.6, "kinetic_energy_and_motion": "O 74%, Nb 23%"}, {"frequency_cm-1": 179, "symmetry": "Eu", "allowed_in": "infrared", "gruneisen_parameter": 1.16, "slope_cm-1_per_GPa": 1.2, "kinetic_energy_and_motion": "O 82%"}, {"frequency_cm-1": 187, "symmetry": "A2g", "allowed_in": "neither Raman nor infrared", "gruneisen_parameter": 0.38, "slope_cm-1_per_GPa": 0.4, "kinetic_energy_and_motion": "O 100%"}, {"frequency_cm-1": 192, "symmetry": "A1u", "allowed_in": "neither Raman nor infrared", "gruneisen_parameter": 0.47, "slope_cm-1_per_GPa": 0.5, "kinetic_energy_and_motion": "O 100%"}, {"frequency_cm-1": 264, "symmetry": "A1g", "allowed_in": "Raman", "gruneisen_parameter": 1.45, "slope_cm-1_per_GPa": 2.2, "kinetic_energy_and_motion": "Nb 77%, O 18%"}, {"frequency_cm-1": 264, "symmetry": "A2u", "allowed_in": "infrared", "gruneisen_parameter": 1.52, "slope_cm-1_per_GPa": 2.4, "kinetic_energy_and_motion": "Mo 63%, Nb 27%"}, {"frequency_cm-1": 279, "symmetry": "Eu", "allowed_in": "infrared", "gruneisen_parameter": 1.11, "slope_cm-1_per_GPa": 1.8, "kinetic_energy_and_motion": "Mo 53%, Nb 27%, O 19%"}, {"frequency_cm-1": 298, "symmetry": "Eg", "allowed_in": "Raman", "gruneisen_parameter": 0.79, "slope_cm-1_per_GPa": 1.4, "kinetic_energy_and_motion": "Nb 60%, O 39%"}, {"frequency_cm-1": 301, "symmetry": "Eu", "allowed_in": "infrared", "gruneisen_parameter": 0.8, "slope_cm-1_per_GPa": 1.4, "kinetic_energy_and_motion": "O 99%"}, {"frequency_cm-1": 304, "symmetry": "A1u", "allowed_in": "neither Raman nor infrared", "gruneisen_parameter": 0.73, "slope_cm-1_per_GPa": 1.3, "kinetic_energy_and_motion": "O 100%"}, {"frequency_cm-1": 323, "symmetry": "Eu", "allowed_in": "infrared", "gruneisen_parameter": 1.87, "slope_cm-1_per_GPa": 3.5, "kinetic_energy_and_motion": "O 68%, Nb 24%"}, {"frequency_cm-1": 339, "symmetry": "A2u", "allowed_in": "infrared", "gruneisen_parameter": 1.35, "slope_cm-1_per_GPa": 2.7, "kinetic_energy_and_motion": "O 67%, Nb 26%"}, {"frequency_cm-1": 358, "symmetry": "Eg", "allowed_in": "Raman", "gruneisen_parameter": 0.55, "slope_cm-1_per_GPa": 1.2, "kinetic_energy_and_motion": "O 88%"}, {"frequency_cm-1": 399, "symmetry": "Eu", "allowed_in": "infrared", "gruneisen_parameter": 0.58, "slope_cm-1_per_GPa": 1.4, "kinetic_energy_and_motion": "O 98%"}, {"frequency_cm-1": 410, "symmetry": "A1g", "allowed_in": "Raman", "gruneisen_parameter": 0.49, "slope_cm-1_per_GPa": 1.2, "kinetic_energy_and_motion": "O 85%"}, {"frequency_cm-1": 426, "symmetry": "A2u", "allowed_in": "infrared", "gruneisen_parameter": 0.55, "slope_cm-1_per_GPa": 1.4, "kinetic_energy_and_motion": "O 94%"}, {"frequency_cm-1": 507, "symmetry": "Eu", "allowed_in": "infrared", "gruneisen_parameter": 2.5, "slope_cm-1_per_GPa": 7.4, "kinetic_energy_and_motion": "O 100%; stretches Nb–O"}, {"frequency_cm-1": 515, "symmetry": "A2u", "allowed_in": "infrared", "gruneisen_parameter": 2.6, "slope_cm-1_per_GPa": 7.8, "kinetic_energy_and_motion": "O 98%; stretches Nb–O"}, {"frequency_cm-1": 567, "symmetry": "Eu", "allowed_in": "infrared", "gruneisen_parameter": 2.56, "slope_cm-1_per_GPa": 8.5, "kinetic_energy_and_motion": "O 97%; stretches Nb–O and Mo–O"}, {"frequency_cm-1": 601, "symmetry": "Eg", "allowed_in": "Raman", "gruneisen_parameter": 2.41, "slope_cm-1_per_GPa": 8.5, "kinetic_energy_and_motion": "O 98%; stretches Nb–O and Mo–O"}, {"frequency_cm-1": 653, "symmetry": "A2u", "allowed_in": "infrared", "gruneisen_parameter": 2.27, "slope_cm-1_per_GPa": 8.7, "kinetic_energy_and_motion": "O 99%; stretches Nb–O"}, {"frequency_cm-1": 735, "symmetry": "A1g", "allowed_in": "Raman", "gruneisen_parameter": 1.38, "slope_cm-1_per_GPa": 5.9, "kinetic_energy_and_motion": "O 97%; stretches Nb–O and Mo–O"}], "bulk_modulus_GPa": 171, "percent_change_of_axes_for_1_percent_of_volume": {"a": 0.34, "c": 0.33}}, "structure": {"cell": {"a": 5.81, "c": 7.125}, "sites": [["Ba", "1a", 0, 0, 0], ["Ba", "2d", "1/3", "2/3", 0.3366], ["Nb", "2d", "1/3", "2/3", 0.8311], ["Mo", "1b", 0, 0, 0.5], ["O", "3e", 0.5, 0, 0], ["O", "6i", 0.1707, 0.8293, 0.6736]], "relaxed_in": "r²SCAN+U (U = 2.7 eV on Mo)", "starting_structure": "a calculated one from the Alexandria database"}, "ground_state": {"method": "r²SCAN+U", "program": "dft", "energy_above_hull_meV_per_atom": 25, "magnetic_order": "ferromagnetic"}, "notes_on_the_results": {"notes": ["If it's really a metal, free electrons largely hide the infrared lines.", "A separate calculation of its harmonic spectrum, by frozen waves, found no imaginary mode at its own wavevectors.", "The remaining notes are on the crystal's structure and ground state.", "The lowest calculated mixture of competing phases rests on the fitted energy of Mo, with which that metal's compounds are usually off by 0.1 eV for each of its atoms, and seldom by over 0.3. Alloys and other metal-rich compounds of Mo are left out in r²SCAN+U, and one of them might lower the mixture.", "The Mo ions lie on a symmetry axis and, by a rough count from the net moment, may have their d level partly filled. Uniform strains that split it led to no clearly lower state, but no run started from a Jahn–Teller distortion that alternates from ion to ion. So r²SCAN+U could have missed a gap that needs such a distortion, or an order of the orbitals or charges.", "The ground state's Fermi level lies about 0.7 eV above a gap of about 0.9 eV, with 1 electron between them for every 15 atoms.", "The crystal comes out as a metal with its U, which suits insulators: a U favours moments, and an order of charges or orbitals that would open a gap can be missed."]}, "run_times": {"this_property": ["r²SCAN+U relaxation in a fixed cell, 5 runs (15 atoms, 525 k-points, spin-polarised): from 20 s (1 step) to 37 s (5 steps) on 16 vCPUs (AMD EPYC), summing to 2.4 min.", "r²SCAN+U finite-difference Γ-point phonons with their ground state, 3 runs (15 atoms, 525 k-points, spin-polarised): 12 to 23 min each on 16 vCPUs, summing to 47 min.", "Together these used 13 vCPU-hours."]}}